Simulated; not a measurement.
{"material": "amorphous SiO₂/largely crystalline HfO₂ with an oxide layer of 75% Pb and 25% Sm", "family": "dipole layers between amorphous silica and largely crystalline hafnia", "design": {"dopant": "Pb", "codopant": "Sm", "share": 25}, "added_cations_1e14_per_cm2": {"Pb": 5.44, "Sm": 1.81}, "method": "Learned potentials made this structure. NEP89 quenched the two films, and PET-MAD relaxed them, and then, with every mass set to 25 u, melted the middle of the stack at 5000 K, held it at 3200 K for 4.5 ps, cooled it to 1400 K in 9 ps and then to 100 K, and relaxed it. r²SCAN in our DFT code at 500 eV (PAW, Γ point, dipole correction) then relaxed it for up to 12 steps, towards 0.12 eV/Å. Atoms tagged 0 stayed where the potentials put them, and those tagged 2 moved as one body. The undoped stacks' and crystalline oxides' values were calculated beforehand in our DFT code, with the same PAW files. A threshold shift is the vacuum step of a blank, which is the same stack with a layer of HfO₂, less this stack's. The learned potential is poor for open 4f shells, so it melted Y in place of Sm, and only the DFT relaxation tells the two apart. There Sm is trivalent, with its 4f electrons held in the core, so their levels are left out of the gap.", "check_against_measurements": "This method missed its check: for six elements, differences between mean shifts were 0.32 V off, where 0.25 was allowed and predicting no change gives 0.44. That supports a large change's direction, and not its size. The other quantities are unchecked. No measured shift was compared for Pb. No measured shift was compared for Sm.", "limits": "There is no silicon channel, gate metal or fixed charge, and the layer was put at the interface by hand. The potentials have no explicit long-range electrostatics. PET-MAD's energies favour large dipoles more than r²SCAN's do, so it probably exaggerates differences between layers. The slab's free faces can set its gap. The melt's height is fixed by an assumed volume for each oxide, which the added thickness mostly repeats.", "note": "This is one small glass. Its step scatters from glass to glass by 0.6 to 1.2 V, depending on the layer, so only the mean of many is a prediction. A state's shares are as our DFT code divides it among the atoms, and another division would give other shares.", "caution": "Some of these results are doubtful; see the notes after them.", "zero_of_the_shifts": "The blank only adds HfO₂ to HfO₂, which should shift nothing, yet its vacuum step lies 0.26 ± 0.05 V from that of the stack with no layer, for an unknown cause. So the zero of these shifts is unsure by about that much, and those from the blank were mostly more negative than the measured ones.", "threshold_shift_of_all_cells_V": {"mean": -0.701, "standard_error": 0.072, "cells": 126, "mean_from_the_stack_with_no_layer": -0.436}, "r2SCAN": {"vacuum_step_hafnia_less_silica_eV": -0.134, "slab_gap_eV": 3.108, "highest_filled_state_shares": {"O": 0.95, "Si": 0.0, "Hf": 0.05, "Pb": 0.0, "Sm": 0.0}, "lowest_empty_state_shares": {"O": 0.4, "Si": 0.0, "Hf": 0.06, "Pb": 0.51, "Sm": 0.02}, "threshold_shift_V": -1.556, "largest_force_left_eV_per_angstrom": 0.737, "dopants": {"Pb": {"effective_coordination_number": 3.73, "oxygen_bond_angstrom": 2.367, "share_of_its_oxygens_on_Si": 0.3, "share_of_its_oxygens_on_Hf": 0.78}, "Sm": {"effective_coordination_number": 5.04, "oxygen_bond_angstrom": 2.293, "share_of_its_oxygens_on_Si": 0.5, "share_of_its_oxygens_on_Hf": 0.5}}, "Si_O_Si_bridges": 42, "oxygens_on_one_Si": 12, "O_O_bonds": 0}, "structure_from_the_learned_potentials": {"cell_angstrom": [10.5, 10.5, 29.0], "elements": "O O O O O O O O O Si O O Si Si O Si Si Si O O O O O O O Si O O O O O Si O O O O O O O O O O Si Si Si O Si O O O Si O O O Si Si O O Si Si Si O Si O Si Si O O Si O Si Si O Hf O O O O O O O Hf Hf O O O Hf Hf O Hf O O O Hf Hf O Hf O O O Hf O O O O O O Hf O O O O Hf O O Hf O Hf Hf O O O O Hf O Hf O O O O O Hf O Hf Hf O Hf Hf O Hf O Hf O O O O Pb O Sm Pb O Pb O O Pb O O Pb O Sm Pb", "tags": "10010001001010111010110111011000110111100011001000000010111011111011000022212112122111212112221111111212121121222111112212211211122222122122212211111111111111111", "positions_angstrom": [[2.472, 2.449, 10.046], [7.977, 2.748, 6.633], [0.426, 9.484, 7.215], [6.859, 10.471, 14.02], [2.584, 2.646, 5.505], [4.185, 0.449, 5.966], [9.515, 9.741, 5.028], [1.609, 5.728, 9.622], [2.039, 4.202, 7.532], [7.746, 1.691, 7.828], [0.025, 9.602, 12.055], [6.371, 1.012, 7.372], [2.368, 1.036, 9.245], [0.568, 9.525, 5.589], [6.335, 5.622, 15.087], [5.298, 5.034, 9.405], [1.556, 6.799, 10.807], [9.56, 9.828, 8.003], [6.204, 10.332, 10.08], [1.297, 8.131, 5.091], [8.634, 6.003, 9.972], [3.663, 0.153, 9.549], [8.597, 4.931, 5.391], [8.458, 7.377, 12.304], [7.494, 2.058, 9.409], [2.416, 2.494, 11.68], [0.085, 3.268, 6.003], [8.927, 4.68, 12.314], [5.542, 6.193, 10.509], [8.351, 9.051, 7.247], [9.152, 0.88, 7.833], [5.559, 10.349, 6.624], [3.734, 3.127, 12.41], [1.481, 8.308, 10.308], [2.138, 6.81, 7.267], [1.024, 0.341, 9.805], [9.622, 9.247, 9.517], [6.111, 2.01, 11.699], [1.338, 3.65, 12.119], [9.245, 4.48, 7.975], [2.243, 1.184, 7.658], [7.773, 6.522, 7.342], [9.087, 6.095, 11.591], [4.6, 7.122, 11.426], [9.147, 3.828, 6.467], [1.614, 5.299, 5.208], [5.224, 3.337, 11.798], [8.038, 7.598, 5.006], [1.598, 0.23, 5.256], [6.657, 4.666, 8.602], [1.607, 3.85, 6.013], [4.051, 5.562, 8.525], [10.165, 6.702, 6.371], [6.602, 9.758, 5.485], [7.008, 1.1, 10.677], [1.216, 6.734, 5.932], [6.835, 2.616, 14.97], [0.361, 6.325, 11.784], [4.898, 9.64, 9.455], [2.69, 1.112, 6.088], [5.336, 5.624, 13.826], [2.978, 6.552, 11.688], [0.398, 9.526, 10.494], [4.494, 8.46, 10.537], [6.589, 1.027, 15.186], [8.066, 5.465, 8.523], [4.929, 3.734, 10.255], [8.252, 0.563, 11.5], [8.619, 6.443, 5.97], [5.19, 9.317, 7.856], [2.451, 5.576, 8.28], [8.099, 9.102, 5.636], [5.595, 3.957, 22.177], [4.125, 7.458, 23.564], [2.829, 2.211, 23.939], [4.356, 5.178, 19.766], [5.272, 9.207, 23.99], [7.681, 4.31, 18.196], [6.971, 9.206, 20.447], [8.124, 3.959, 21.987], [1.572, 5.669, 20.199], [6.711, 5.707, 22.468], [1.46, 2.211, 22.464], [2.875, 8.133, 18.832], [1.063, 6.44, 17.389], [9.504, 9.123, 15.158], [1.462, 9.209, 22.462], [2.016, 5.103, 13.373], [0.023, 2.207, 23.991], [7.564, 0.424, 19.632], [3.785, 5.287, 14.313], [2.83, 9.212, 23.937], [2.828, 5.714, 23.938], [4.125, 0.458, 23.567], [2.71, 3.844, 19.831], [7.0, 2.298, 20.249], [6.015, 3.908, 19.414], [0.477, 9.132, 17.86], [7.725, 0.629, 16.364], [8.194, 9.09, 18.205], [9.44, 10.168, 16.885], [2.875, 7.459, 21.98], [1.0, 9.186, 20.376], [5.27, 5.707, 23.99], [1.603, 3.816, 14.961], [8.079, 5.71, 23.944], [9.1, 4.117, 15.829], [10.394, 2.762, 15.267], [0.345, 3.96, 22.178], [6.164, 7.388, 18.492], [0.346, 7.46, 22.177], [0.023, 9.209, 23.99], [9.376, 7.459, 23.57], [9.526, 6.749, 19.364], [1.27, 6.339, 14.696], [0.934, 7.411, 19.302], [3.932, 6.327, 16.963], [4.333, 6.848, 18.784], [4.124, 3.957, 23.568], [8.125, 0.459, 21.985], [10.096, 1.749, 13.632], [8.081, 2.211, 23.945], [8.126, 7.458, 21.986], [7.069, 4.11, 16.223], [1.407, 2.277, 20.276], [6.712, 2.21, 22.47], [6.981, 5.632, 20.344], [2.415, 3.872, 17.811], [9.498, 0.78, 18.979], [2.874, 0.46, 21.981], [5.597, 0.46, 22.178], [9.377, 0.458, 23.568], [0.346, 0.459, 22.174], [1.46, 5.711, 22.464], [7.729, 7.48, 19.759], [5.271, 2.208, 23.994], [6.713, 9.209, 22.467], [0.932, 0.45, 19.475], [5.599, 7.458, 22.176], [9.375, 3.958, 23.571], [8.08, 9.212, 23.942], [2.366, 5.287, 16.436], [2.872, 3.96, 21.983], [0.022, 5.71, 23.992], [5.496, 3.524, 17.435], [4.318, 2.676, 19.668], [9.296, 4.315, 19.809], [5.935, 0.326, 18.494], [4.338, 1.64, 17.721], [6.25, 9.177, 16.901], [2.185, 1.032, 12.214], [9.653, 2.723, 11.515], [5.817, 4.501, 12.74], [5.187, 7.04, 12.944], [1.189, 0.003, 13.772], [0.168, 1.221, 16.418], [2.458, 0.528, 18.189], [2.457, 9.212, 16.89], [5.108, 0.806, 15.849], [8.448, 9.446, 13.016], [9.808, 6.753, 15.754]]}, "structure_after_r2SCAN": {"cell_angstrom": [10.5, 10.5, 29.0], "elements": "O O O O O O O O O Si O O Si Si O Si Si Si O O O O O O O Si O O O O O Si O O O O O O O O O O Si Si Si O Si O O O Si O O O Si Si O O Si Si Si O Si O Si Si O O Si O Si Si O Hf O O O O O O O Hf Hf O O O Hf Hf O Hf O O O Hf Hf O Hf O O O Hf O O O O O O Hf O O O O Hf O O Hf O Hf Hf O O O O Hf O Hf O O O O O Hf O Hf Hf O Hf Hf O Hf O Hf O O O O Pb O Sm Pb O Pb O O Pb O O Pb O Sm Pb", "tags": "10010001001010111010110111011000110111100011001000000010111011111011000022212112122111212112221111111212121121222111112212211211122222122122212211111111111111111", "positions_angstrom": [[2.53, 2.382, 9.996], [7.977, 2.748, 6.633], [0.426, 9.484, 7.215], [6.385, 10.558, 13.605], [2.584, 2.646, 5.505], [4.185, 0.449, 5.966], [9.515, 9.741, 5.028], [1.527, 5.791, 9.557], [2.039, 4.202, 7.532], [7.746, 1.691, 7.828], [-0.069, 9.554, 12.025], [6.371, 1.012, 7.372], [2.289, 0.991, 9.23], [0.568, 9.525, 5.589], [5.694, 5.662, 15.121], [5.293, 5.025, 9.423], [1.581, 6.945, 10.662], [9.56, 9.828, 8.003], [6.028, 10.662, 10.073], [1.297, 8.131, 5.091], [8.642, 5.924, 10.008], [3.474, -0.028, 9.546], [8.597, 4.931, 5.391], [8.353, 7.235, 12.348], [7.523, 2.194, 9.339], [2.491, 2.437, 11.634], [0.085, 3.268, 6.003], [9.434, 4.688, 12.399], [5.536, 6.184, 10.523], [8.351, 9.051, 7.247], [9.152, 0.88, 7.833], [5.559, 10.349, 6.624], [3.96, 2.439, 12.303], [1.462, 8.446, 10.17], [2.138, 6.81, 7.267], [0.855, 0.408, 9.722], [9.556, 9.204, 9.498], [6.516, 2.375, 11.69], [1.66, 3.789, 11.958], [9.245, 4.48, 7.975], [2.243, 1.184, 7.658], [7.773, 6.522, 7.342], [9.143, 6.08, 11.6], [4.574, 7.168, 11.368], [9.147, 3.828, 6.467], [1.614, 5.299, 5.208], [5.219, 3.3, 11.798], [8.038, 7.598, 5.006], [1.598, 0.23, 5.256], [6.657, 4.666, 8.602], [1.607, 3.85, 6.013], [4.051, 5.562, 8.525], [10.165, 6.702, 6.371], [6.602, 9.758, 5.485], [7.055, 1.281, 10.624], [1.216, 6.734, 5.932], [6.42, 2.6, 14.777], [0.362, 6.55, 11.67], [4.877, 9.719, 9.444], [2.69, 1.112, 6.088], [4.808, 5.698, 13.787], [2.965, 6.712, 11.484], [0.311, 9.575, 10.474], [4.704, 8.526, 10.531], [6.043, 1.009, 14.846], [8.066, 5.465, 8.523], [4.858, 3.734, 10.27], [8.316, 0.586, 11.27], [8.619, 6.443, 5.97], [5.19, 9.317, 7.856], [2.451, 5.576, 8.28], [8.099, 9.102, 5.636], [4.927, 3.889, 21.911], [3.458, 7.39, 23.298], [2.162, 2.143, 23.674], [3.679, 5.088, 19.569], [4.604, 9.139, 23.724], [7.074, 4.167, 18.023], [6.255, 9.142, 20.177], [7.457, 3.891, 21.721], [0.898, 5.578, 19.981], [6.044, 5.639, 22.202], [0.793, 2.143, 22.199], [2.188, 8.063, 18.707], [0.381, 6.355, 17.315], [9.149, 9.319, 14.931], [0.795, 9.141, 22.196], [1.35, 5.297, 13.268], [-0.644, 2.139, 23.725], [6.854, 0.335, 19.346], [3.203, 5.437, 14.066], [2.163, 9.144, 23.671], [2.161, 5.646, 23.672], [3.458, 0.39, 23.301], [2.06, 3.766, 19.583], [6.312, 2.201, 19.999], [5.342, 3.818, 19.188], [-0.223, 9.04, 17.606], [7.069, 0.486, 16.063], [7.532, 9.102, 17.955], [8.841, 10.251, 16.686], [2.208, 7.391, 21.714], [0.299, 9.145, 20.14], [4.602, 5.639, 23.724], [0.94, 3.935, 14.779], [7.412, 5.642, 23.678], [8.495, 4.362, 15.617], [9.711, 2.934, 15.024], [-0.323, 3.892, 21.912], [5.479, 7.38, 18.24], [-0.322, 7.392, 21.911], [-0.644, 9.141, 23.724], [8.708, 7.391, 23.304], [8.834, 6.681, 19.136], [0.69, 6.506, 14.707], [0.241, 7.337, 19.17], [3.253, 6.292, 16.937], [3.697, 6.833, 18.75], [3.456, 3.889, 23.302], [7.458, 0.391, 21.719], [9.731, 1.788, 13.43], [7.414, 2.143, 23.679], [7.459, 7.39, 21.72], [6.489, 4.085, 16.072], [0.726, 2.231, 20.03], [6.045, 2.142, 22.204], [6.242, 5.605, 20.074], [1.775, 3.762, 17.564], [8.831, 0.746, 18.758], [2.207, 0.392, 21.715], [4.93, 0.392, 21.912], [8.71, 0.39, 23.302], [-0.321, 0.391, 21.908], [0.793, 5.643, 22.198], [7.043, 7.419, 19.508], [4.604, 2.14, 23.728], [6.046, 9.141, 22.201], [0.259, 0.413, 19.266], [4.932, 7.39, 21.911], [8.708, 3.89, 23.305], [7.413, 9.144, 23.677], [1.704, 5.305, 16.329], [2.205, 3.892, 21.717], [-0.645, 5.642, 23.726], [4.852, 3.526, 17.199], [3.652, 2.593, 19.402], [8.712, 4.203, 19.568], [5.252, 0.268, 18.157], [3.601, 1.611, 17.336], [5.624, 9.105, 16.601], [1.702, 1.16, 12.122], [9.854, 2.604, 11.322], [5.403, 4.573, 12.77], [4.989, 7.124, 12.94], [0.858, 0.141, 13.805], [-0.63, 1.469, 16.27], [1.698, 0.447, 17.915], [1.806, 9.028, 16.72], [4.53, 0.832, 15.416], [8.176, 9.444, 12.866], [9.198, 6.859, 15.689]]}, "notes_on_the_results": {"known_limit": "Where our DFT code holds a lanthanide's 4f shell in the core, it uses pslibrary's PAW files with an added f projector. That projector was set by agreement with VASP, so a repeat in VASP isn't wholly independent. "}, "run_times": ["melt and quench of 2 cells with the learned potential PET-MAD, 64 runs (161 atoms): 2,015 to 6,331 s each on 4 vCPUs (AMD EPYC, Intel Xeon).", "r²SCAN relaxation in our DFT code, 127 runs (161 atoms): 126 to 974 s each on 16 vCPUs (AMD EPYC, Intel Xeon).", "HSE06 single point in our DFT code, 4 runs (161 atoms): 677 to 1,255 s each on 16 vCPUs (AMD EPYC, Intel Xeon)."]}